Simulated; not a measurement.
{"formula": "PbTiO3", "space_group": "P4mm", "property": "a dopant's or impurity's charge states, levels and formation energy", "of": {"defect": "F on O's site", "site": ["O", "1b", 0.5, 0.5, 0.8398]}, "series": ["Guests on O's site in PbTiO3 (P4mm)", "F on O's site in different crystals"], "results": {"r²SCAN": {"method": {"name": "r²SCAN supercell at one k-point, searched from several starting structures in PBEsol, corrected for its size, and set against HSE06's band edges, with the energies of the states that are stable or nearly so from a larger supercell of 115 atoms", "program": "VASP 6.6.1 for the supercells and the alignment of the band edges, and our DFT code for the host's permittivities, gap in HSE06 and competing phases, with our own scripts for the search, the relaxations and the size correction", "known_error": "As it's run here, 16 levels of single donors were 0.12 eV from measured ones on average, or 39% of their mean depth. It gave no value for 4 more, which may be the harder ones. The tests of the method as it's run here weren't blind: the calculation, and our rules for which values count, were refined after results on those cases had been seen, though nothing was fitted to them. With earlier builds and no larger supercell, a blind test missed our pass mark on 20 donors, whose depths were 0.15 eV from measured ones on average (75% of the mean depth). Formation energies were checked only for 8 interstitial 3d metals in Si, and were 0.43 eV (16%) from measured ones on average, and mostly too low.", "formation_energies": "They are VASP's, all lowered by 0.04 eV, which is our DFT code's difference from it on single points at a charge of +1, each with its own elements. That is because VASP's PAW files here are lighter."}, "values": {"host_band_gap_in_HSE06_eV": 3.06, "stable_charges": [1, 0], "further_charges_may_be_stable": true, "transition_levels": [{"charges": "+1/0", "rests_on": "the carrier's orbital in the distorted cell without it, which avoids self-interaction", "above_valence_band_eV": 2.52, "below_conduction_band_eV": 0.54, "kind": "electron localised at the defect"}], "formation_energy_with_fermi_level_at_valence_band_top_eV": {"+1": -1.44, "0": 1.08}, "formation_energy_with_fermi_level_in_mid_gap_eV": 0.09, "growth_for_these_energies": {"favours_the_defect": "most", "chemical_potentials_from_elements_at_0_K_eV": {"F": -3.84, "O": -2.69}, "in_equilibrium_with": ["elemental Pb", "solid PbF₂ from the Materials Project", "solid Pb₂Ti₄O₉F₂ from the Materials Project"]}, "unpaired_electrons": {"+1": 0, "0": 1}, "capture_of_a_carrier": {"charge_before": 0, "captures": "hole", "zero_phonon_line_eV": 2.52, "relaxation_energy_eV": 0.77, "mean_phonon_energy_meV": 82, "huang_rhys_factor": 9.5, "classical_barrier_to_nonradiative_capture_eV": 0.99, "emission_peak_if_radiative_eV": 1.75, "emission_width_at_300_K_eV": 0.62}}, "bader_charges": {"method": "Bader's partition of r²SCAN's density in our DFT code, on VASP's structures and spins, in units of e. They are usually much smaller than formal charges.", "by_the_cell's_charge": {"+1": {"guest": -0.78, "atom_that_it_replaces": -1.18, "nearest_neighbours": [{"element": "Ti", "count": 1, "mean_charge": 2.38, "in_the_perfect_crystal": 2.28}]}}}, "second_code": {"method": "Our DFT code repeated the stable states in r²SCAN as single points on VASP's structures and spins, with its own PAW files and its own energies of the elements. It then searched each for a lower electronic state, with the spin free and the atoms held. The structures, the band edges, any change in a larger supercell and any hydrogen-like estimate are taken from the first calculation, so those aren't checked. For a localised carrier only the closed shell at its structure was repeated, since its energy is taken from that.", "levels_above_valence_band": {"(+1/0)": {"VASP_eV": 2.52, "dft_eV": 2.54, "difference_as_percent_of_the_gap": 0.9}}, "formation_energy_from_the_elements_in_mid_gap": {"VASP_eV": -1.03, "dft_eV": -1.06, "difference_as_percent": -3.4}, "search_by_charge": {"+1": "It found no state more than 0.05 eV lower."}}}, "HSE06": {"method": {"name": "HSE06 supercell at one k-point, with the atoms relaxed from where r²SCAN left them after a search in PBEsol, and corrected for its size, with r²SCAN's changes of energy in a larger supercell of 115 atoms", "program": "Our DFT code, after the semilocal runs in VASP 6.6.1, with our own scripts for the search, the relaxations and the size correction", "known_error": "As it's run here, 19 levels of single donors were 0.10 eV from measured ones on average, or 32% of their mean depth. It gave no value for 1 more, which may be the harder ones. The tests of the method as it's run here weren't blind: the calculation, and our rules for which values count, were refined after results on those cases had been seen, though nothing was fitted to them. With an earlier build of VASP, no larger supercell and the atoms held, a blind test missed our pass mark on 20 donors, whose depths were 0.13 eV from measured ones on average (59% of the mean depth)."}, "values": {"host_band_gap_eV": 3.12, "stable_charges": [1, 0], "further_charges_may_be_stable": true, "transition_levels": [{"charges": "+1/0", "above_valence_band_eV": 2.36, "below_conduction_band_eV": 0.76}], "capture_of_a_carrier": {"charge_before": 0, "captures": "hole", "zero_phonon_line_eV": 2.36, "relaxation_energy_eV": 1.03, "mean_phonon_energy_meV": 81, "huang_rhys_factor": 12.7, "classical_barrier_to_nonradiative_capture_eV": 0.43, "emission_peak_if_radiative_eV": 1.33, "emission_width_at_300_K_eV": 0.71}}}, "DD-RSH-CAM": {"method": {"name": "DD-RSH-CAM supercell at one k-point, with the atoms relaxed from where r²SCAN left them after a search in PBEsol, and corrected for its size, with r²SCAN's changes of energy in a larger supercell of 115 atoms", "program": "Our DFT code, after the semilocal runs in VASP 6.6.1, with our own scripts for the search, the relaxations and the size correction", "known_error": "As it's run here, 20 levels of single donors were 0.15 eV from measured ones on average, or 50% of their mean depth, and mostly too deep. The tests of the method as it's run here weren't blind: the calculation, and our rules for which values count, were refined after results on those cases had been seen, though nothing was fitted to them. With an earlier build of VASP, no larger supercell and the atoms held, a blind test missed our pass mark on 17 donors, whose depths were 0.19 eV from measured ones on average (79% of the mean depth)."}, "values": {"host_band_gap_eV": 3.86, "stable_charges": [1, 0], "further_charges_may_be_stable": true, "transition_levels": [{"charges": "+1/0", "above_valence_band_eV": 2.36, "below_conduction_band_eV": 1.5}], "capture_of_a_carrier": {"charge_before": 0, "captures": "hole", "zero_phonon_line_eV": 2.36, "relaxation_energy_eV": 1.19, "mean_phonon_energy_meV": 81, "huang_rhys_factor": 14.7, "classical_barrier_to_nonradiative_capture_eV": 0.29, "emission_peak_if_radiative_eV": 1.17, "emission_width_at_300_K_eV": 0.76}}}}, "agreement": "The functionals r²SCAN, HSE06 and DD-RSH-CAM agree that this defect can turn positive (a donor level), and that it is stable at a charge of +1 and 0. A level counts here however deep it is, and needn't dope the crystal. Further charges may be stable in each. The one level that can be compared is (+1/0): r²SCAN, HSE06 and DD-RSH-CAM put it 82%, 76% and 61% of the way up their gaps, and differ by 21% of the gap. These results aren't independent: the hybrids start from r²SCAN's structures and spins, or from each other's, and try no other charge, and r²SCAN takes HSE06's band edges.", "formation_energy_from_the_elements_in_mid_gap": {"about": "The guest comes from its element at 0 K, and any atom that it replaces returns to its own, so no compound limits their chemical potentials. The Fermi level is in the middle of HSE06's gap, and each method has its own lowest charge there. The elements have r²SCAN's structures and magnetic orders in each method, but for weak moments and moves worth under 0.05 eV, and any change that r²SCAN found in a larger supercell is added in each. Unless it's noted otherwise, the r²SCAN and rev-vdW-DF2 values are VASP's, shifted by our DFT code's difference from it on single points in r²SCAN. The HSE06 value comes from the same code and supercells as its levels, with no dispersion forces. The rev-vdW-DF2 value comes from single points in VASP on r²SCAN's structures and spins, at each charge within 0.5 eV of the lowest in r²SCAN. HSE06's and rev-vdW-DF2's formation energies haven't been checked against measurements.", "r²SCAN": {"program": "VASP, shifted towards our DFT code", "charge": 1, "energy_eV": -1.06}, "HSE06": {"program": "our DFT code", "charge": 1, "energy_eV": -1.1, "by_charge_with_fermi_level_at_valence_band_top_eV": {"+1": -2.65, "0": -0.29}}, "rev-vdW-DF2": {"program": "VASP, shifted towards our DFT code", "charge": 1, "energy_eV": -0.81}, "agreement": {"on_the_sign": "they agree", "spread_eV": 0.29, "spread_as_percent_of_the_mean_size": 29}}, "explaining_quantities": {"about": "These are for the first supercell, and the charges that came out stable, except those whose energy is only an estimate. Each functional relaxes from the last one's structure, and stops once it's predicted to gain under 8 meV more (16 in r²SCAN, after its first step), so distances may be a few hundredths of an Å off its own minimum, or still the last one's. One k-point can split bonds that should be equal, by as much as 6% for a soft centre in a narrow gap, and so a splitting of that size doesn't show a real distortion. A guest's move off its site may be false too. Orbitals are Kohn–Sham ones at the supercell's one k-point, which misses the band edges, and count from that functional's own valence-band top with no correction for the cell's charge, so they aren't transition levels. The nearest atoms needn't all be bonded.", "host_band_edges_on_r²SCAN's_structure_with_the_mean_potentials_aligned": {"r²SCAN": {"valence_band_top_eV": 0.0, "conduction_band_bottom_eV": 2.14}, "HSE06": {"valence_band_top_eV": -0.37, "conduction_band_bottom_eV": 2.69}}, "host_static_permittivity_in_r²SCAN_principal_values": [16.8, 52.2, 52.2], "r²SCAN": {"moments_and_shares": "within VASP's atomic spheres", "nearest_atoms_of_the_replaced_atom_Å": {"Ti": [1.76]}, "by_charge": {"+1": {"no_atom_moved_in_this_functional": true, "nearest_atoms_Å": {"Ti": [1.93]}, "guest_off_its_site_Å": 0.21, "largest_move_of_a_host_atom_Å": 0.38, "the_cell's_moment_μB": 0, "highest_filled_orbital": {"eV": -0.52, "percent_on_the_guest": 0}, "lowest_empty_orbital": {"eV": 2.07, "percent_on_the_guest": 0}}, "0": {"nearest_atoms_Å": {"Ti": [2.02]}, "guest_off_its_site_Å": 0.07, "largest_move_of_a_host_atom_Å": 0.33, "percent_of_the_trapped_carrier_on_the_guest": 2}}}, "HSE06": {"moments_and_shares": "Hirshfeld's and Voronoi's, in our DFT code", "nearest_atoms_of_the_replaced_atom_Å": {"Ti": [1.72]}, "by_charge": {"+1": {"nearest_atoms_Å": {"Ti": [1.89]}, "guest_off_its_site_Å": 0.19, "largest_move_of_a_host_atom_Å": 0.36, "the_cell's_moment_μB": 0, "highest_filled_orbital": {"eV": -0.55, "percent_on_the_guest": 1}, "lowest_empty_orbital": {"eV": 3.07, "percent_on_the_guest": 0}}, "0": {"nearest_atoms_Å": {"Ti": [2.02]}, "guest_off_its_site_Å": 0.04, "largest_move_of_a_host_atom_Å": 0.33, "the_cell's_moment_μB": 1, "moment_on_the_guest_μB": 0.03, "highest_filled_orbital": {"eV": 1.44, "percent_on_the_guest": 4}, "lowest_empty_orbital": {"eV": 3.19, "percent_on_the_guest": 0}}}}, "DD-RSH-CAM": {"moments_and_shares": "Hirshfeld's and Voronoi's, in our DFT code", "nearest_atoms_of_the_replaced_atom_Å": {"Ti": [1.71]}, "by_charge": {"+1": {"nearest_atoms_Å": {"Ti": [1.87]}, "guest_off_its_site_Å": 0.21, "largest_move_of_a_host_atom_Å": 0.37, "the_cell's_moment_μB": 0, "highest_filled_orbital": {"eV": -0.53, "percent_on_the_guest": 1}, "lowest_empty_orbital": {"eV": 3.81, "percent_on_the_guest": 0}}, "0": {"nearest_atoms_Å": {"Ti": [1.99]}, "guest_off_its_site_Å": 0.04, "largest_move_of_a_host_atom_Å": 0.32, "the_cell's_moment_μB": 1, "moment_on_the_guest_μB": 0.03, "highest_filled_orbital": {"eV": 0.61, "percent_on_the_guest": 4}, "lowest_empty_orbital": {"eV": 3.94, "percent_on_the_guest": 0}}}}}, "structure": {"host": {"relaxed_in": "r²SCAN", "relaxed_by": "our DFT code", "cell": {"a": 3.842, "c": 4.483}, "sites": [["Pb", "1a", 0, 0, 0], ["Ti", "1b", 0.5, 0.5, 0.4515], ["O", "1b", 0.5, 0.5, 0.8398], ["O", "2c", 0.5, 0, 0.3487]], "starting_structure": "a measured one from the Crystallography Open Database"}, "defect_in_r²SCAN": {"supercell_vectors_Å": [[7.685, -3.842, 4.483], [3.842, 7.685, -4.483], [-3.842, 7.685, 4.483]], "the_16_nearest_atoms_from_the_guest_by_charge_Å": {"+1": [["Ti", -0.01, -0.01, -1.93], ["O", -0.01, 1.92, -2.06], ["O", -0.01, -1.93, -2.06], ["O", 1.92, -0.01, -2.08], ["O", -1.94, 0.0, -2.06], ["Pb", 1.93, -1.95, 0.89], ["Pb", -1.96, 1.92, 0.9], ["Pb", -1.97, -1.94, 0.89], ["Pb", 1.96, 1.96, 0.93], ["Ti", -0.01, -0.01, 2.98], ["O", -0.01, -1.91, 2.46], ["O", 1.9, -0.01, 2.47], ["O", -0.01, 1.9, 2.48], ["O", -1.92, -0.01, 2.47], ["O", 3.82, 0.01, 0.19], ["O", 0.01, 3.83, 0.19]], "0": [["Ti", -0.01, -0.01, -2.02], ["Pb", -1.95, 1.9, 0.75], ["Pb", 1.92, -1.95, 0.73], ["Ti", 0.0, -0.02, 2.84], ["Pb", 1.94, 1.94, 0.77], ["Pb", -1.96, -1.93, 0.74], ["O", 1.94, -0.02, -2.18], ["O", -1.95, -0.01, -2.19], ["O", -0.01, 2.02, -2.18], ["O", -0.01, -2.05, -2.18], ["O", 1.9, -0.01, 2.32], ["O", 0.01, -1.91, 2.32], ["O", 0.01, 1.89, 2.34], ["O", -1.91, -0.02, 2.33], ["O", 3.83, 0.01, 0.06], ["O", 0.01, 3.85, 0.09]]}}}, "notes": {"on all the methods": ["Charges from +1 to −1 were calculated, in a supercell of 60 atoms whose images lie 9.7 Å apart. There, at one mean-value k-point, away from Γ, VASP relaxed 23 defect structures with PBEsol, and then, with r²SCAN, the best at each charge that the defect held. A relaxation stops, often at its first step in the second functional, once it is predicted to gain under 4 meV more in the first or 8 meV in the second (16 after its first step), and that gain is counted. One that runs out of steps may have up to 50 meV left. The size correction (after Kumagai and Oba) uses a static permittivity of 17 to 52 by axis. Of the structures in PBEsol, 4 began from random distortions on the reported site, at a charge of +1. Where PBEsol left other forms near the best there, the lowest few were relaxed in r²SCAN too. That stage found no clearly lower state that is counted. Each of two sites of O had its own search through the charges. The numbers here are for the site O1, on which the defect costs least in r²SCAN, to within 0.05 eV, at a charge of 0.", "At a charge of −1 the extra electrons spread widely from each of the search's usual starting structures that settled in PBEsol, whose conduction band lies too low. So three distorted starting structures were relaxed again at a k-point where that band lies 0.40 eV higher. None gave a settled structure with those electrons localised in the gap. A DX centre isn't ruled out.", "The levels on the other site are only for information, and are from r²SCAN's energies in the first supercell, counted from HSE06's valence-band top. On O2 it costs 0.02 eV more in mid-gap, and has (+1/0) at 2.86 eV.", "Only the nearest neighbours are listed, so longer bonds may be left out.", "An element's sites are numbered in the order in which the structure lists them.", "Every value leaves out spin–orbit coupling, which in r²SCAN narrows the host's gap by 0.02 eV (1%).", "The host was relaxed with its symmetry kept. On a coarser k-mesh that both codes took, VASP's gap with the supercell's PAW files differs from our DFT code's in HSE06 by −0.065 eV (−2.1%), and in DD-RSH-CAM by −0.062 eV (−1.7%). The conduction-band bottom is set by our DFT code's gap, so depths below it from VASP's cells would change by as much against VASP's own.", "DD-RSH-CAM's share of exact exchange comes from the electronic permittivity in r²SCAN, and wasn't made self-consistent. Fitted to the screening in the random-phase approximation on r²SCAN's bands, its inverse range is 1.40 Å⁻¹.", "The search can still miss a lower structure. In 91 settled defects of a random sample, twelve further random starting structures at each charge that they held lowered the least energy at some Fermi level by over 0.1 eV in 11, in r²SCAN's first supercell. The median of those falls was 0.4 eV (17% of the gap), and the largest 1.9 eV. Counting unstable charges too, 27 of 424 states fell by over 0.1 eV. This record's values include no such further random structures.", "To scale any error here, 0.1 eV is 3.3% of this crystal's gap in HSE06. The tests and other runs of ours that the methods' notes cite mostly used earlier builds of the programs."], "on r²SCAN": ["Aligned by the mean electrostatic potential, HSE06's valence-band top lies 0.37 eV below r²SCAN's, and its conduction-band bottom 0.55 eV above r²SCAN's, whose gap is 2.14 eV with the supercell's settings. Unless it is said below, a deep level stays put while those edges move, so its depth changes by that edge's shift.", "With r²SCAN, VASP also relaxed the states that are stable or nearly so in a larger supercell, of 115 atoms whose images lie 12.2 Å apart, and corrected them likewise. That changed their energies by +0.01 eV at +1 and −0.01 eV at 0 with the electron trapped. The results include those changes, while the structures and the relaxation that follows a capture are the first cell's. Any other charge takes the change of the nearest one that was repeated without a trapped carrier. Counting from the valence-band top, the first cell alone gave (+1/0) at 2.54 eV.", "At the level (+1/0) the electron is localised on a single Ti (one with 1 F and 5 O neighbours). Its energy is taken from the orbital that it fills, in the distorted cell with that orbital empty, since r²SCAN would spread it out, and moves with the conduction-band bottom from r²SCAN to HSE06. It isn't known whether the defect can turn negative, since no starting structure put a second electron into the first one's distortion.", "At a charge of +1, it has 1 Ti at 1.93 Å, where O had 1 Ti at 1.74 Å. At a charge of 0 the defect has the localised electron. 84% of its orbital is on one Ti. The Ti's bond to F, of 1.93 Å, lengthens by 0.09 Å, and its 5 bonds to O, of 1.93 to 2.18 Å, lengthen by between 0.02 and 0.11 Å.", "At a charge of 0 the defect can capture a hole from the valence-band top, which frees 2.52 eV. The atoms then move, by 2.1 amu^½ Å in mass-weighted distance, and give 0.77 eV to phonons, so the emission peaks at 1.75 eV. Of that relaxation, 0.28 eV is the correction for the cell's size, mostly for the ions' polarisation beyond it. The motion and its forces are only those within the cell. By the forces that set off that motion, the phonons' mean energy is 82 meV, and so the Huang–Rhys factor is 9.5. That makes the band 0.59 eV wide at half its height in the cold, and 0.62 eV at 300 K. The two states' parabolas cross 0.99 eV up, which is the classical barrier to capture without light. Any error in HSE06's gap passes into these energies. Stiff modes rule the phonons' mean energy, so the Huang–Rhys factor is a lower bound. In our tests of an earlier version of this method in GaN, emission peaks were 0.15 to 0.9 eV too low, or 4 to 26% of its gap.", "F₂ and O₂ are taken as no richer than at 1000 K and 1 bar, and all else is at 0 K. With the Fermi level less than 1.44 eV above the valence-band top its energy is below zero, so it would form until it had pushed the Fermi level back.", "In such a compound of Pb and Ti, HSE06's gap may be too wide as well as too narrow, and the levels' depths err with it. The edges' error also passes into the formation energies of charged states, and of those with a shallow or localised carrier.", "The chemical potentials rest on energies at 0 K in r²SCAN, by our DFT code, of the elements, the host and any competing phases, each relaxed within its symmetry and searched for lower magnetic states in small cells. Those phases were picked from lists of known and predicted crystals by earlier calculations and learned potentials' estimates, so one may have been missed. Unmeasured cells that seem to be only the host with a little of the guest weren't counted."], "on HSE06": ["Our DFT code then relaxed the perfect cell and two of the defect's structures in HSE06, on the same lattice. The perfect cell's atoms moved by up to 0.04 Å, which gained 0.22 eV, and the defect's structures were given the same moves beforehand. The valence-band top and the gap of 3.12 eV are HSE06's by our DFT code for the crystal's own cell, whose atoms were relaxed likewise, but on a k-mesh and with its symmetry kept. That widened the gap by 0.06 eV.", "At each structure's end our DFT code searched for a lower electronic state, with the net spin free. The atoms were held in that search, so it can miss a state that is lower only once they have moved. For the states that count it found none more than 0.03 eV lower.", "With r²SCAN, VASP also relaxed the states that are stable or nearly so in a larger supercell, of 115 atoms whose images lie 12.2 Å apart, and corrected them likewise. That changed their energies by +0.01 eV at +1 and −0.01 eV at 0. HSE06 wasn't run in that cell, and its energies at those charges are given the same changes. Any other charge takes the change of the nearest one that was repeated without a trapped carrier. Where its own electron is spread and not trapped, that state takes the change of the one without it.", "As the Fermi level rises through the gap, the defect's charge goes from +1 to 0. (+1/0) lies 2.36 eV above the valence-band top and 0.76 eV below the conduction-band bottom. No negative state was found to be stable in the gap (but no starting structure put a second electron into the first one's distortion).", "Counting from the valence-band top, the study from r²SCAN's energies, in HSE06's gap of 3.06 eV on r²SCAN's structure, has (+1/0) at 2.52 eV. That study's energy at a charge of 0 isn't plain r²SCAN's, whose self-interaction tends to spread a carrier. The trapped electron's energy is taken from its orbital, as calculated in the same structure without that carrier.", "At a charge of +1, it has 1 Ti at 1.89 Å, where O had 1 Ti at 1.70 Å. At a charge of 0, with one unpaired electron and 85% of the atoms' spin on one Ti, it has 1 Ti at 2.02 Å, where O had 1 Ti at 1.70 Å.", "The defect's own relaxation in HSE06 gained 0.01 eV at +1 and 0.02 eV at 0. With self-interaction taken out, the study in r²SCAN traps an electron 0.54 eV from the conduction-band bottom, at a charge of 0. Methods can differ by half an eV or more on such a carrier, even on one structure.", "At a charge of 0 the defect can capture a hole from the valence-band top, which frees 2.36 eV. The atoms then move, by 2.3 amu^½ Å in mass-weighted distance, and give 1.03 eV to phonons, so the emission peaks at 1.33 eV. Of that relaxation, 0.30 eV is the correction for the cell's size, mostly for the ions' polarisation beyond it. The motion and its forces are only those within the cell. By the forces that set off that motion, the phonons' mean energy is 81 meV, and so the Huang–Rhys factor is 13. That makes the band 0.68 eV wide at half its height in the cold, and 0.71 eV at 300 K. The two states' parabolas cross 0.43 eV up, which is the classical barrier to capture without light. Any error in HSE06's gap passes into these energies. Stiff modes rule the phonons' mean energy, so the Huang–Rhys factor is a lower bound. This hybrid's light, as it's calculated here, wasn't checked against measurement.", "In such a compound of Pb and Ti, HSE06's gap may be too wide as well as too narrow, and the levels' depths err with it."], "on DD-RSH-CAM": ["Our DFT code then relaxed the perfect cell and two of the defect's structures in DD-RSH-CAM, on the same lattice. The perfect cell's atoms moved by up to 0.05 Å, which gained 0.43 eV, and the defect's structures were given the same moves beforehand. The valence-band top and the gap of 3.86 eV are DD-RSH-CAM's by our DFT code for the crystal's own cell, whose atoms were relaxed likewise, but on a k-mesh and with its symmetry kept. That widened the gap by 0.10 eV. DD-RSH-CAM's share of exact exchange falls from 100% at short range to 17% at long range, which is the inverse of the crystal's electronic permittivity, and is half way between at 0.3 Å. Where a band edge is made of d levels whose shell isn't full, DD-RSH-CAM's gap can be far too wide: by 1 to 3 eV in the monoxides from MnO to NiO (Liu et al., 2020, J. Phys.: Condens. Matter 32, 015502). In our tests it is 0.7 eV too wide in TiO₂, whose shell is empty, and in LiCoO₂, whose cobalt has no moment, it is 6.5 eV where HSE06 gives 4.2.", "At each structure's end our DFT code searched for a lower electronic state, with the net spin free. The atoms were held in that search, so it can miss a state that is lower only once they have moved. For the states that count it found none more than 0.03 eV lower.", "With r²SCAN, VASP also relaxed the states that are stable or nearly so in a larger supercell, of 115 atoms whose images lie 12.2 Å apart, and corrected them likewise. That changed their energies by +0.01 eV at +1 and −0.01 eV at 0. DD-RSH-CAM wasn't run in that cell, and its energies at those charges are given the same changes. Any other charge takes the change of the nearest one that was repeated without a trapped carrier. Where its own electron is spread and not trapped, that state takes the change of the one without it.", "As the Fermi level rises through the gap, the defect's charge goes from +1 to 0. (+1/0) lies 2.36 eV above the valence-band top and 1.50 eV below the conduction-band bottom. No negative state was found to be stable in the gap (but no starting structure put a second electron into the first one's distortion).", "Counting from the valence-band top, the study from r²SCAN's energies, in HSE06's gap of 3.1 eV, has (+1/0) at 2.52 eV. That puts (+1/0) 0.54 eV below HSE06's conduction-band bottom. That study's energy at a charge of 0 isn't plain r²SCAN's, whose self-interaction tends to spread a carrier. The trapped electron's energy is taken from its orbital, as calculated in the same structure without that carrier.", "At a charge of +1, it has 1 Ti at 1.87 Å, where O had 1 Ti at 1.69 Å. At a charge of 0, with one unpaired electron and 86% of the atoms' spin on one Ti, it has 1 Ti at 1.99 Å, where O had 1 Ti at 1.69 Å.", "The defect's own relaxation in DD-RSH-CAM gained 0.02 eV at +1 and 0.03 eV at 0. With self-interaction taken out, the study in r²SCAN traps an electron 0.54 eV from the conduction-band bottom, at a charge of 0. Methods can differ by half an eV or more on such a carrier, even on one structure.", "At a charge of 0 the defect can capture a hole from the valence-band top, which frees 2.36 eV. The atoms then move, by 2.4 amu^½ Å in mass-weighted distance, and give 1.19 eV to phonons, so the emission peaks at 1.17 eV. Of that relaxation, 0.31 eV is the correction for the cell's size, mostly for the ions' polarisation beyond it. The motion and its forces are only those within the cell. By the forces that set off that motion, the phonons' mean energy is 81 meV, and so the Huang–Rhys factor is 15. That makes the band 0.73 eV wide at half its height in the cold, and 0.76 eV at 300 K. The two states' parabolas cross 0.29 eV up, which is the classical barrier to capture without light. Any error in DD-RSH-CAM's gap passes into these energies. Stiff modes rule the phonons' mean energy, so the Huang–Rhys factor is a lower bound. This hybrid's light, as it's calculated here, wasn't checked against measurement."]}, "run_times": ["HSE06 single point, with a search for lower states, in our DFT code, 2 runs (60 atoms): 110 to 268 s each on 8 vCPUs (AMD EPYC, Intel Xeon).", "HSE06 relaxation, with a search for lower states, in our DFT code, 3 runs (60 atoms): 445 to 1,604 s each on 8 vCPUs (Intel Xeon).", "HSE06 band edges of the host in our DFT code (5 atoms): 8 s on 16 vCPUs (AMD EPYC).", "HSE06 relaxation of the host's own cell in our DFT code (5 atoms): 46 s on 8 vCPUs (Intel Xeon).", "HSE06 band edges of the host in our DFT code (5 atoms): 23 s on 8 vCPUs (Intel Xeon).", "DD-RSH-CAM single point, with a search for lower states, in our DFT code, 2 runs (60 atoms): 355 to 494 s each on 8 vCPUs (AMD EPYC, Intel Xeon).", "DD-RSH-CAM relaxation, with a search for lower states, in our DFT code, 3 runs (60 atoms): 577 to 2,828 s each on 8 vCPUs (Intel Xeon).", "DD-RSH-CAM band edges of the host in our DFT code (5 atoms): 13 s on 16 vCPUs (AMD EPYC).", "DD-RSH-CAM relaxation of the host's own cell in our DFT code (5 atoms): 74 s on 8 vCPUs (Intel Xeon).", "DD-RSH-CAM band edges of the host in our DFT code (5 atoms): 29 s on 8 vCPUs (AMD EPYC).", "HSE06 single point of a reference in our DFT code, 2 runs (2 atoms): 5 to 10 s each on 8 vCPUs (AMD EPYC).", "r²SCAN single point, with a search for lower states, in our DFT code, 3 runs (60 atoms): 87 to 113 s each on 8 vCPUs (Intel Xeon).", "r²SCAN single point of a reference in our DFT code, 2 runs (2 atoms): 5 to 12 s each on 8 vCPUs (AMD EPYC)."]}